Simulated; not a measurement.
{"formula": "Zn3In2O6", "space_group": "P1", "property": "orbital make-up of the electronic states", "method": {"name": "r²SCAN, with Löwdin's projections of the states", "program": "our DFT code", "known_error": "In our tests on 61 crystals, our DFT code and VASP agreed within 0.05 eV on a centre and 1 point on a share nine times in ten, but another choice of orbitals often changes a share by 10 to 60% of itself, and typically moves a centre by 0.1 eV, or by 0.3 for an early metal's d and 0.7 for a metal's p."}, "notes": ["Our DFT code projects the states on free atoms' orbitals, made orthogonal by Löwdin's method, and our own script averages over energy, so counts and shares are approximate.", "A shell's centre is the mean energy of the middle 80% of its filled states, over all its element's atoms, and its marks are the means around their 10% and 90% points. Its count includes its share of the bonds, so a formally empty shell has one too.", "What a shell has below the lowest energy that is counted, as in the 2s bands of N, O and F, is left out, so its count can be short.", "In our tests against measurement (in arXiv:1505.05245 and arXiv:2007.11150), r²SCAN put the d states of Zn and Cd 1.6 to 3.2 eV too high.", "Energies are from the valence-band top, and states are counted down to −12 eV, or −17 for Zn 3d and In 5s. A shell may have gaps between its marks, so its centre is a mean and needn't be a level. Weight in a distant band can pull a mark far out, and the centre too.", "The shares of the highest filled and the lowest empty state are means over any states that are degenerate with them. Those within 0.3 eV can differ, since a flatter band nearby can outweigh that state.", "These states are calculated without spin–orbit coupling, which would split In 5p.", "The remaining notes are on the crystal's structure and ground state.", "The gap of an oxide of Zn, Cd, In or tetravalent Sn in r²SCAN is often half the real one."], "caution": "Some of these results are doubtful; see the notes after them.", "structure": {"cell": {"a": 5.815, "b": 6.728, "c": 14.292, "alpha": 83.14, "beta": 85.94, "gamma": 89.96}, "sites": [["Zn", "1a", 0, 0, 0], ["Zn", "1a", 0, 0.5074, 0.0097], ["Zn", "1a", 0.2405, 0.366, 0.5783], ["Zn", "1a", 0.2418, 0.8645, 0.5753], ["Zn", "1a", 0.2988, 0.4602, 0.1977], ["Zn", "1a", 0.3011, 0.9633, 0.193], ["Zn", "1a", 0.4368, 0.6508, 0.3995], ["Zn", "1a", 0.4968, 0.758, 0.0076], ["Zn", "1a", 0.7368, 0.6126, 0.5806], ["Zn", "1a", 0.7387, 0.1156, 0.5758], ["Zn", "1a", 0.8066, 0.2059, 0.191], ["Zn", "1a", 0.939, 0.4152, 0.403], ["In", "1a", 0.3698, 0.0584, 0.7871], ["In", "1a", 0.3663, 0.5636, 0.791], ["In", "1a", 0.4384, 0.1762, 0.3792], ["In", "1a", 0.4996, 0.2548, 0.0094], ["In", "1a", 0.797, 0.7023, 0.1963], ["In", "1a", 0.8677, 0.8093, 0.7921], ["In", "1a", 0.8731, 0.3114, 0.788], ["In", "1a", 0.9386, 0.9044, 0.3837], ["O", "1a", 0.0244, 0.0425, 0.8622], ["O", "1a", 0.022, 0.5398, 0.8671], ["O", "1a", 0.2131, 0.8288, 0.7144], ["O", "1a", 0.2191, 0.3304, 0.7166], ["O", "1a", 0.2601, 0.4367, 0.3605], ["O", "1a", 0.291, 0.9052, 0.3694], ["O", "1a", 0.3144, 0.9924, 0.0445], ["O", "1a", 0.3264, 0.5044, 0.041], ["O", "1a", 0.4113, 0.1281, 0.5343], ["O", "1a", 0.415, 0.6226, 0.5405], ["O", "1a", 0.4499, 0.7112, 0.1987], ["O", "1a", 0.4694, 0.205, 0.2143], ["O", "1a", 0.5206, 0.7943, 0.866], ["O", "1a", 0.5248, 0.29, 0.8626], ["O", "1a", 0.714, 0.5799, 0.7184], ["O", "1a", 0.7157, 0.0783, 0.7147], ["O", "1a", 0.7637, 0.6506, 0.3582], ["O", "1a", 0.7893, 0.181, 0.37], ["O", "1a", 0.8251, 0.751, 0.0414], ["O", "1a", 0.8387, 0.2378, 0.0424], ["O", "1a", 0.9129, 0.3756, 0.5431], ["O", "1a", 0.9108, 0.8715, 0.5357], ["O", "1a", 0.9681, 0.9569, 0.2243], ["O", "1a", 0.9742, 0.446, 0.1916]], "relaxed_in": "r²SCAN", "starting_structure": "a calculated one from the Materials Project"}, "values": {"filled_shells": {"Zn 3d": {"electrons_per_atom": 9.9, "centre_eV": -4.33, "lower_mark_eV": -5.4, "upper_mark_eV": -2.0}, "In 5s": {"electrons_per_atom": 0.6, "centre_eV": -4.99, "lower_mark_eV": -6.1, "upper_mark_eV": -2.9}, "In 5p": {"electrons_per_atom": 0.7, "centre_eV": -3.43, "lower_mark_eV": -5.5, "upper_mark_eV": -1.6}, "O 2p": {"electrons_per_atom": 5.1, "centre_eV": -2.63, "lower_mark_eV": -5.4, "upper_mark_eV": -0.6}}, "shares_within_0.3_eV_of_the_valence_band_top_percent": {"O 2p": 78, "Zn 3d": 19, "the rest": 3}, "shares_within_0.3_eV_of_the_conduction_band_bottom_percent": {"In 5s": 28, "O 2p": 10, "In 5p": 1, "Zn 3d": 1, "the rest": 60}, "shares_of_the_highest_filled_state_percent": {"O 2p": 73, "Zn 3d": 24, "the rest": 3}, "shares_of_the_lowest_empty_state_percent": {"In 5s": 31, "O 2p": 3, "the rest": 66}}, "ground_state": {"method": "r²SCAN", "program": "our DFT code", "energy_above_hull_meV_per_atom": 42, "magnetic_order": "none"}, "notes_on_the_results": {"notes": ["The rest of the states lies in shells that aren't named, such as most elements' outer s, or in no orbital, as between the atoms. At the conduction-band bottom it is so large that the named shells are a poor description. Most metals' empty p shells aren't projected on, so their neighbours' counts and shares take in part of that weight."]}, "run_times": {"this_property": ["Our DFT code, r²SCAN single point with density of states (44 atoms, 60 k-points, 360-point k-mesh for the density of states): 9.0 min on 16 vCPUs (AMD EPYC)."]}}